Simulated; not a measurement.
{"step": "C2H6* → 2 CH3*", "face": "Mo(111)", "about": "Part of a network of reactions for the thermal atomic layer deposition of Mo on itself. The slab was cut from the crystal at rev-vdW-DF2's lattice (a = 3.149 Å), and is 9.7 Å thick, with its lowest 50% of atoms held. In rev-vdW-DF2 its surface energy is 8% above that of the lowest face that was tried, (110). In rev-vdW-DF2's tests of this slab with Cl, CO and an adatom, a finer k-mesh than the energies' moved an energy of adsorption by up to 0.03 eV (1.5%), a wider cell (where the site was the same) by 0.010 eV (0.6%), and more held layers by 0.06 eV (3.7%), where the percentages are of those energies' mean size.", "method": "Plane-wave PAW DFT in our DFT code. rev-vdW-DF2 made the structures and vibrations, from starts that learned potentials proposed, and r²SCAN+rVV10, optB88-vdW and RPBE are single points on those structures. optB88-vdW is close kin to rev-vdW-DF2, so their agreement shows little, and RPBE has no dispersion, so it binds large fragments too weakly. A star marks what is adsorbed. Each fragment is alone in its cell on a clean face, where a film that grows is crowded and rough. Energies are electronic, with no zero-point energy unless they say so. The slab is Mo84, with its lowest 42 atoms held, in a cell of 1.20 nm² by 27.5 Å, with a dipole correction. Its k-mesh is 2×2 shifted for structures and 3×3 shifted for energies, which are extrapolated from a Gaussian smearing of 0.2 eV. Each energy had a search for lower electronic states. rev-vdW-DF2's also tested for a magnet, and the other methods have spin only where it found one. Wavenumbers are with the slab held still, so by the reduced mass the stretch of a bond to one of its atoms is too low, by up to about half where that atom is much the lighter. Reactants and products are each at their lowest found, and apart, from runs that aren't among those timed here. Free molecules and solids were relaxed in rev-vdW-DF2 too, in cells and meshes of their own, and each method has one cutoff for them and the slab. Atoms count as bonded within 1.22 times the sum of their covalent radii plus 0.1 Å, and hollows of different stacking aren't told apart.", "search": "The learned potential PET-MAD began 18 scans and 40 guesses with the bonds half made, and refined the lowest, which it also tried at 24 other places. Another learned potential climbed from 32 copies of the lowest tops. DFT tried 2 of the lowest paths, and a lower one may exist. Moves between sites and conformers are taken to be faster than the step. One calculator jumped between all these structures, which is the likely cause of any warning on its trajectory's energy.", "known_errors": ["Against 15 barriers of small molecules on Ru, Rh, Ir and NiAl, derived from measurements (three are those of functionals that match molecular beams, one of them RPBE), the mean absolute error was 0.41 eV (46% of the mean size) in rev-vdW-DF2, 0.50 (55%) in r²SCAN+rVV10, 0.35 (39%) in optB88-vdW and 0.16 (18%) in RPBE. On average rev-vdW-DF2 put the 7 from the gas 0.56 eV (77%) too low, the 5 splittings on the surface 0.29 eV (31%) too low and the 3 recombinations 0.28 eV (22%) too high. In rev-vdW-DF2, 29 differences between them of over 0.2 eV (0.87 on average) were 58% off, and 86% had the right sign. So rev-vdW-DF2 missed our pass mark (0.2 eV and 25%, with differences under 50% off and 85% right in sign). RPBE met it. Trends between faces are barely tested. No measured case had a halogen, a precursor or a large ligand, or was on Mo or a silicide.", "A random 162 steps were searched again on PET-MAD alone, about three times as hard and from another seed. In rev-vdW-DF2 its top was over 0.1 eV lower (about 14% of a typical barrier) in 24, and that much higher in 11. Only 10 of the lower ones were converged saddles that lead to the products, and those were at most 0.5 eV lower.", "As a test of the program alone, VASP made r²SCAN+rVV10 single points on the same structures for 1099 steps of smaller fragments without spin. Its barriers differed from our DFT code's by a mean 0.004 eV (0.6% of their mean size), and by at most 0.03."], "outcome": "The top is a saddle that was converged on DFT's forces, with a negative curvature along its mode. DFT relaxations from its two sides gave the structures before and after it. Those could stop at 0.05 eV/Å, so either may be a shelf and no true minimum.", "top_above_the_reactants_eV": {"rev-vdW-DF2": 1.86, "r²SCAN+rVV10": 2.0, "optB88-vdW": 1.88, "RPBE": 2.1, "range": "0.24 eV, 12% of their mean size (0.14 eV without RPBE)"}, "top_above_the_free_molecule_eV": {"rev-vdW-DF2": 1.56, "r²SCAN+rVV10": 1.59, "optB88-vdW": 1.54, "RPBE": 2.24, "range": "0.70 eV, 40% of their mean size (0.05 eV without RPBE)", "signs": "agree"}, "reaction_energy_eV": {"rev-vdW-DF2": -0.37, "r²SCAN+rVV10": -0.56, "optB88-vdW": -0.32, "RPBE": 0.02, "range": "0.58 eV, 183% of their mean size (0.24 eV without RPBE)", "signs": "too near zero to tell"}, "rates": {"about": "By transition-state theory, at kT/h over the highest in free energy of the top and the two sides, with no tunnelling, diffusion or count of equivalent paths. Where two fragments meet, a constant is per site, and is to be multiplied by both coverages. The adsorbate's atoms vibrate harmonically on a rigid slab, with imaginary modes and those under 50 cm⁻¹ raised to that, which understates the entropy of what is loosely bound.", "°C": [200, 300, 400], "forward": {"rev-vdW-DF2_zero_point_change_to_the_top_eV": -0.23, "rev-vdW-DF2_prefactor_over_the_top_at_300_°C_per_s": "1.7e+12", "log10_rate_constant_per_s": {"rev-vdW-DF2": [-5.2, -2.1, 0.1], "r²SCAN+rVV10": [-6.6, -3.3, -0.9], "optB88-vdW": [-5.4, -2.2, 0.0], "RPBE": [-7.7, -4.2, -1.6], "range": [2.5, 2.1, 1.7], "range_without_RPBE": [1.4, 1.2, 1.0]}}, "backward": {"rev-vdW-DF2_zero_point_change_to_the_top_eV": -0.03, "rev-vdW-DF2_prefactor_over_the_top_at_300_°C_per_s": "4.2e+13", "log10_rate_constant_per_s": {"rev-vdW-DF2": [-9.9, -5.7, -2.8], "r²SCAN+rVV10": [-13.3, -8.5, -5.2], "optB88-vdW": [-9.5, -5.4, -2.5], "RPBE": [-8.2, -4.4, -1.6], "range": [5.1, 4.1, 3.6], "range_without_RPBE": [3.8, 3.1, 2.7]}}, "from_the_gas": {"about": "Of an ideal gas that is trapped at every collision, and then either leaves or takes this step, on 15 sites a nm².", "collisions_per_site_and_s_at_10_Pa": [15000.0, 13000.0, 12000.0], "log10_chance_per_collision": {"rev-vdW-DF2": [-16.8, -14.1, -12.1], "r²SCAN+rVV10": [-17.1, -14.3, -12.3], "optB88-vdW": [-16.6, -13.9, -12.0], "RPBE": [-24.1, -20.1, -17.3], "range": [7.5, 6.2, 5.3], "range_without_RPBE": [0.5, 0.4, 0.3]}}}, "in_rev-vdW-DF2": {"apart": {"C2H6*": "no bond to the slab", "CH3*": "C to 3 Mo"}, "along_the_path": {"before": {"eV_against_the_top_on_the_structures_mesh": -1.82, "parting_C1–C5_Å": 1.52, "bonded": "no bond to the slab"}, "top": {"eV_against_the_top_on_the_structures_mesh": 0.0, "parting_C1–C5_Å": 2.17, "bonded": "C to 1 Mo (×2); H to 1 Mo"}, "after": {"eV_against_the_top_on_the_structures_mesh": -2.16, "parting_C1–C5_Å": 3.65, "bonded": "C to 3 Mo; C to 2 Mo"}}, "at_the_top": {"bonds_to_the_slab_Å": {"C1–Mo(s)": [2.35], "C5–Mo(s)": [2.1], "H6–Mo(s)": [2.06]}, "own_bonds_Å": {"C1–H2": 1.1, "C1–H3": 1.11, "C1–H4": 1.1, "C5–H6": 1.22, "C5–H7": 1.1, "C5–H8": 1.1}, "bader_charge_e": -0.48, "bader_charges_e": {"C1": -0.26, "H2": 0.02, "H3": 0.02, "H4": 0.0, "C5": -0.28, "H6": -0.07, "H7": 0.04, "H8": 0.05}, "work_function_eV": {"clean": 4.27, "with_it": 4.0}, "d_band_centre_of_the_bonded_atoms_when_clean_eV": -0.09, "largest_move_of_a_slab_atom_Å": 0.28, "wavenumbers_cm-1": "488i 67 76 96 129 270 311 411 505 617 672 768 1072 1146 1168 1339 1345 1374 1759 2849 2989 2995 3041 3072", "structure_Å": "C1 0.00 0.00 2.25; H2 -0.51 -0.03 3.22; H3 -0.17 -0.95 1.71; H4 1.07 0.20 2.38; C5 -0.97 1.94 2.17; H6 -1.20 2.79 1.33; H7 -1.92 1.71 2.66; H8 -0.24 2.39 2.86; Mo(s) -0.53 1.15 0.27"}}, "notes": ["In RPBE the reactant lies above the free molecule at this structure, so that method's rates here mean little.", "No barrier was sought between the gas and its adsorbed state."], "run_times": ["a search for a fragment's poses with the learned potential PET-MAD (92 atoms): 200 s on 16 vCPUs (Intel Xeon).", "a search for a step's saddles with the learned potential PET-MAD (92 atoms): 1,354 s on 16 vCPUs (Intel Xeon).", "rev-vdW-DF2 search for a saddle and its ends in our DFT code, with the learned potential PET-MAD choosing the steps (92 atoms): 2,095 s on 16 vCPUs (AMD EPYC).", "rev-vdW-DF2 relaxation of a slab in our DFT code (84 atoms): 71 s on 16 vCPUs (Intel Xeon).", "rev-vdW-DF2 single point on a slab in our DFT code, with a search for lower electronic states, 3 runs (84 to 92 atoms): 73 to 995 s each on 16 vCPUs (AMD EPYC, Intel Xeon).", "r²SCAN+rVV10 single point on a slab in our DFT code, with a search for lower electronic states, 2 runs (84 to 92 atoms): 220 to 296 s each on 16 vCPUs (AMD EPYC).", "optB88-vdW single point on a slab in our DFT code, with a search for lower electronic states, 2 runs (84 to 92 atoms): 70 to 206 s each on 16 vCPUs (AMD EPYC, Intel Xeon).", "RPBE single point on a slab in our DFT code, with a search for lower electronic states, 2 runs (84 to 92 atoms): 80 to 98 s each on 16 vCPUs (AMD EPYC).", "searches for saddles and their ends with a learned potential, and not DFT (92 atoms): 31 s on one shared H100.", "rev-vdW-DF2 force constants of an adsorbate by finite differences in our DFT code, 2 runs (92 atoms): 581 to 796 s each on 16 vCPUs (AMD EPYC, Intel Xeon)."]}